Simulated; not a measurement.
{"title": "First ligand exchange, on hydroxylated monoclinic HfO₂(-111), with 2.3 terminal OH and 2.3 bridging OH per nm²: HfCp(NMe₂)₃ binds at O–H and loses NMe₂ as HNMe₂", "sort": "first ligand exchange", "process": "Steps of this sort occur in a precursor's half-cycle of atomic layer deposition. These molecules and this surface are one of many combinations that were calculated for comparison, and need not be a working process.", "equation": "O–H* + HfCp(NMe₂)₃ → O–Hf(C₅H₅)(NMe₂)₂* + HNMe₂", "notation": "A star marks what is bound to the surface. Cp is cyclopentadienyl and NMe₂ is dimethylamido.", "surface": "hydroxylated monoclinic HfO₂(-111), with 2.3 terminal OH and 2.3 bridging OH per nm²", "molecules": ["HfCp(NMe₂)₃, (cyclopentadienyl)tris(dimethylamido)hafnium", "HNMe₂, dimethylamine"], "series": [{"series": "on several surfaces: HfCp(NMe₂)₃ binds at X–H and loses NMe₂ as HNMe₂", "what_changes": "the surface", "here": "hydroxylated monoclinic HfO₂(-111), with 2.3 terminal OH and 2.3 bridging OH per nm²"}, {"series": "on hydroxylated monoclinic HfO₂(-111), with 2.3 terminal OH and 2.3 bridging OH per nm²: M(C₅H₅)(NMe₂)₃ binds at O–H and loses NMe₂ as HNMe₂", "what_changes": "the central atom M", "here": "Hf"}, {"series": "on hydroxylated monoclinic HfO₂(-111), with 2.3 terminal OH and 2.3 bridging OH per nm²: a precursor of Hf binds at O–H and loses NMe₂ as HNMe₂", "what_changes": "the rest of the precursor", "here": "HfCp(NMe₂)₃"}, {"series": "on hydroxylated monoclinic HfO₂(-111), with 2.3 terminal OH and 2.3 bridging OH per nm²: HfCp(NMe₂)₃ binds at O–H and loses L as HL", "what_changes": "which ligand L reacts", "here": "NMe₂"}, {"series": "on hydroxylated monoclinic HfO₂(-111), with 2.3 terminal OH and 2.3 bridging OH per nm²: HfCp(NMe₂)₃ loses one NMe₂ after another, the first as it arrives from the gas", "what_changes": "the number of ligands already lost", "here": 0}], "method": {"slab": "The slab was cut from the bulk crystal, with 3 trilayers, of which the lowest is held. Water was split on it, at places that were sought with the learned potential PET-MAD and ranked in r²SCAN+rVV10. Its back has the same ending, which is held too. The cell has r²SCAN+rVV10's own lattice constants. A terminal OH can lean over to bridge two Hf at almost no change of energy, so an adsorbate can move it. On the like face of ZrO₂ every OH is bridging. For this record DFT relaxed all but the 45 held atoms of the slab's 126 (Hf₃₆H₁₂O₇₈), in a periodic cell of 11.87 by 12.09 Å at 114° (1.31 nm²) that is 30 Å high.", "dft": "Plane-wave PAW DFT in our DFT code, with a cutoff of 540 eV (around which the plane waves fade out), the Γ point alone, Gaussian smearing of 0.01 eV and a dipole correction. Each gas is one molecule in a box, at the same cutoff. Structures were converged on r²SCAN+rVV10's own forces, to 0.03 eV/Å unless a doubt says otherwise, by our optimiser, in which a learned potential only chooses the next point. Each energy is then a single point with a search for lower electronic states, magnetic ones included. The values in HSE06-D3(BJ), rev-vdW-DF2, RPBE and ωB97M-V are such single points on r²SCAN+rVV10's structures, and not those methods' own minima or saddles. RPBE has no dispersion term, so can put a state that dispersion binds, as it does a large adsorbed molecule, far too high.", "search": "Paths were searched with the potential PET-MAD (PET-MAD-S 1.6, learned from r²SCAN without spin), with D3(BJ) added. From 26 choices of reacting atoms it relaxed 224 poses with the bonds half made, tried to climb from 32 of them to saddles, and drove the bonds from 20 other starts, and found 37 paths, repeats included. The choices were of these sorts: at an OH bonded to one Hf, with that group's own hydrogen; at an OH bonded to two Hf, with that group's own hydrogen; at an OH bonded to two Hf, with the proton of a neighbour, an OH bonded to one Hf; at an OH bonded to one Hf, with the proton of a neighbour, an OH bonded to two Hf; at an O atom bonded to three Hf, with the proton of a neighbour, an OH bonded to two Hf; at an O atom bonded to three Hf, with the proton of a neighbour, an OH bonded to one Hf; at an OH bonded to one Hf, with that group's own hydrogen, from a start that also touches an O atom bonded to three Hf; at an OH bonded to two Hf, with that group's own hydrogen, from a start that also touches an OH bonded to one Hf; and 2 more. A second learned potential made 192 further searches for saddles and relaxed 200 poses of the adsorbed gas. The path that is given began as the second potential's proposal. 5 of the lowest paths were then tried in DFT. The record gives one that runs downhill from the gas if there is one, and otherwise the lowest, preferring those without side reactions. Each saddle has a negative curvature in DFT, and was followed down on both sides. A lower path, or another reaction altogether, may exist. Any barrier between the gas and the path's start wasn't searched for in DFT.", "zero_point_terms": "They are harmonic, from the vibrations of 17 atoms at and around the reacting bonds, with all the others held. Each is for r²SCAN+rVV10's own states, and needn't suit a method whose value is between others. None is given for a value whose free molecule isn't wholly among those atoms.", "warnings": "The optimiser's points go through the program's interface for dynamics, which can warn of a trajectory's energy whenever the search jumps to an unrelated structure. A real change of electronic state at a given structure shows against its single point, and is then listed as a doubt."}, "known_errors": ["This sort of step missed our check against measurements. Against 4 measured apparent activation energies, of silanes with silica's OH and of water with Al–CH₃, with zero-point terms added, r²SCAN+rVV10 was off by 0.27 eV on average (31% of their mean size), and too low in 2. On the same structures the error was 0.26 eV (30%) in HSE06-D3(BJ), 0.28 eV (33%) in rev-vdW-DF2, 0.48 eV (56%) in RPBE. Of 5 differences over 0.3 eV between those cases, r²SCAN+rVV10 had the right sign in 3, and was off by 0.45 eV (55%) on average. One reference was measured in supercritical CO₂, and one is our slope through two measured rates. No barrier of a metal precursor, or on a nitride, was checked. As a rough test of energies, one molecule's ligand exchanges in r²SCAN+rVV10 released this share of a whole cycle's measured heat, which includes the film's condensation: 72% for Al₂O₃.", "In 97 random steps of this kind, searched with one potential, a second search with twice the tries found a path more than 0.1 eV lower, or one with no barrier, in 16, where barriers averaged 0.9 eV. Three slower ones hadn't ended, and neither search can find a mechanism that wasn't among its routes.", "On our structures, mostly of non-metals, VASP's single points repeated 133 of r²SCAN+rVV10's barriers to 0.008 eV on average (1% of their mean size), and 159 reaction energies to 0.012 eV (1%). A finer k-mesh moved such values by under 0.01 eV on average (under 1%), and by 0.17 eV at most.", "Energies are electronic ones, extrapolated to no smearing, with no zero-point, thermal or entropy terms and no spin–orbit coupling. They hold for this slab and coverage, and the slab's size wasn't varied for this case."], "doubts": ["Some of these results are doubtful; see the notes after them."], "reacting_bonds": {"site_and_mechanism": "at an OH bonded to two Hf, with that group's own hydrogen, from a start that also touches an O atom bonded to three Hf", "bonds_to_form": ["H118–N139", "Hf127–O115"], "bonds_to_break": ["O115–H118"], "pairs_that_the_search_drew_together": ["Hf127–O95"], "bonds_free_to_break_or_stay": ["Hf127–N139"]}, "outcome": "One saddle was found on the path.", "values": [{"quantity": "barrier", "definition": "The energy of the saddle less that of the adsorbed complex. The path itself starts 0.16 eV above the latter, and no barrier between those two was calculated.", "eV": {"r²SCAN+rVV10": 0.19, "HSE06-D3(BJ)": 0.18, "rev-vdW-DF2": 0.37, "RPBE": 1.28, "ωB97M-V": 0.2}, "agreement": "The slab's 4 methods with dispersion span 0.19 eV, or 100% of r²SCAN+rVV10's value.", "zero_point_term_to_add_eV": {"r²SCAN+rVV10": -0.11}}, {"quantity": "saddle's energy from the gas", "definition": "The energy of the saddle less that of the reactants apart. It's negative where the saddle lies below the gas's level.", "eV": {"r²SCAN+rVV10": -1.3, "HSE06-D3(BJ)": -1.46, "rev-vdW-DF2": -0.7, "RPBE": 2.47, "ωB97M-V": -1.44}, "agreement": "The slab's 4 methods with dispersion agree on the sign, and span 0.76 eV, or 58% of r²SCAN+rVV10's value. RPBE, without dispersion, has the opposite sign to r²SCAN+rVV10."}, {"quantity": "reverse barrier, with further reactions", "definition": "The energy of the saddle less that of the path's end. It isn't that of the equation as written, since other bonds have changed too (in the path's end, Hf101–N148 and O121–Hf127 formed, and Hf127–N148 parted).", "eV": {"r²SCAN+rVV10": 1.09, "HSE06-D3(BJ)": 1.14, "rev-vdW-DF2": 1.09, "RPBE": 1.17, "ωB97M-V": 1.17}, "agreement": "The slab's 4 methods with dispersion span 0.08 eV, or 7% of r²SCAN+rVV10's value.", "zero_point_term_to_add_eV": {"r²SCAN+rVV10": -0.15}}, {"quantity": "largest rise", "definition": "Each method's own largest rise from one state to a later one, between the reactants and the products, among the states that it calculated. In r²SCAN+rVV10 it's from the adsorbed complex to the saddle.", "eV": {"r²SCAN+rVV10": 0.19, "HSE06-D3(BJ)": 0.18, "rev-vdW-DF2": 0.37, "RPBE": 2.47, "ωB97M-V": 0.2}, "agreement": "The slab's 4 methods with dispersion span 0.19 eV, or 100% of r²SCAN+rVV10's value.", "zero_point_term_to_add_eV": {"r²SCAN+rVV10": -0.11}}, {"quantity": "adsorption energy", "definition": "The energy of the adsorbed complex less that of the reactants apart. It's negative where the gas binds, before it reacts. Places near the reacting sites were searched, and DFT also began from the lowest pose of a separate search over the whole face.", "eV": {"r²SCAN+rVV10": -1.5, "HSE06-D3(BJ)": -1.64, "rev-vdW-DF2": -1.07, "RPBE": 1.19, "ωB97M-V": -1.64}, "agreement": "The slab's 4 methods with dispersion agree on the sign, and span 0.57 eV, or 38% of r²SCAN+rVV10's value. RPBE, without dispersion, has the opposite sign to r²SCAN+rVV10."}, {"quantity": "reaction energy", "definition": "The energy of the products apart less that of the reactants apart. It's negative where the step releases energy. The surface after was relaxed from this path's end, and may not be in its lowest form.", "eV": {"r²SCAN+rVV10": -2.65, "HSE06-D3(BJ)": -2.86, "rev-vdW-DF2": -2.1, "RPBE": 0.23, "ωB97M-V": -2.97}, "agreement": "The slab's 4 methods with dispersion agree on the sign, and span 0.87 eV, or 33% of r²SCAN+rVV10's value. RPBE, without dispersion, has the opposite sign to r²SCAN+rVV10."}, {"quantity": "reaction energy to the lowest product found", "definition": "The same equation's energy, to the lowest product of a separate search over sites and conformers, which a learned potential proposed and DFT relaxed. No path to that product was calculated. This case's series take this value. Its route or site, before it relaxed: at an OH bonded to one Hf, with that group's own hydrogen. In it O121 is bonded to Hf127 and Hf97.", "eV": {"r²SCAN+rVV10": -3.12, "HSE06-D3(BJ)": -3.31, "rev-vdW-DF2": -2.57, "RPBE": -0.43, "ωB97M-V": -3.35}, "agreement": "The slab's 4 methods with dispersion agree on the sign, and span 0.78 eV, or 25% of r²SCAN+rVV10's value. RPBE, without dispersion, has the same sign as r²SCAN+rVV10."}, {"quantity": "reaction energy before anything leaves, with further reactions", "definition": "The energy of the path's end less that of the reactants apart. It isn't that of the equation as written, since other bonds have changed too (in the path's end, Hf101–N148 and O121–Hf127 formed, and Hf127–N148 parted).", "eV": {"r²SCAN+rVV10": -2.39, "HSE06-D3(BJ)": -2.6, "rev-vdW-DF2": -1.78, "RPBE": 1.31, "ωB97M-V": -2.61}, "agreement": "The slab's 4 methods with dispersion agree on the sign, and span 0.83 eV, or 35% of r²SCAN+rVV10's value. RPBE, without dispersion, has the opposite sign to r²SCAN+rVV10."}, {"quantity": "desorption energy of what leaves, with further reactions", "definition": "The energy of the products apart less that of the path's end. It includes the surface's relaxation afterwards, and no barrier to it was searched for. It isn't that of the equation as written, since other bonds have changed too (in the path's end, Hf101–N148 and O121–Hf127 formed, and Hf127–N148 parted).", "eV": {"r²SCAN+rVV10": -0.26, "HSE06-D3(BJ)": -0.26, "rev-vdW-DF2": -0.32, "RPBE": -1.07, "ωB97M-V": -0.36}, "agreement": "The slab's 4 methods with dispersion agree on the sign, and span 0.10 eV, or 38% of r²SCAN+rVV10's value. RPBE, without dispersion, has the same sign as r²SCAN+rVV10.", "zero_point_term_to_add_eV": {"r²SCAN+rVV10": -0.11}}], "rate_constants": {"about": "log₁₀ of rates in s⁻¹ over one saddle at one site, by harmonic transition-state theory. Each takes its method's energies, and r²SCAN+rVV10's quantum vibrations of the atoms that the zero-point terms cover, with those under 50 cm⁻¹ raised to that. The spread is that of the methods with dispersion. It isn't the whole error, since tunnelling, other paths, anharmonic motion and the other atoms' entropy are left out. None is given where a barrier is too low for the theory, or from a molecule that the method binds by under 3kT. They haven't been checked against measurements, and aren't rates of growth or etching.", "tables": [{"of": "From the adsorbed complex over the saddle. The molecule can desorb instead, so this doesn't rank gases by how readily they react.", "rates": [{"celsius": 100, "log10_per_second": {"r²SCAN+rVV10": 12.0, "HSE06-D3(BJ)": null, "rev-vdW-DF2": 9.6, "RPBE": null, "ωB97M-V": 11.9}}, {"celsius": 200, "log10_per_second": {"r²SCAN+rVV10": null, "HSE06-D3(BJ)": null, "rev-vdW-DF2": 10.3, "RPBE": null, "ωB97M-V": null}}, {"celsius": 300, "log10_per_second": {"r²SCAN+rVV10": null, "HSE06-D3(BJ)": null, "rev-vdW-DF2": 10.9, "RPBE": null, "ωB97M-V": null}}, {"celsius": 400, "log10_per_second": {"r²SCAN+rVV10": null, "HSE06-D3(BJ)": null, "rev-vdW-DF2": 11.2, "RPBE": null, "ωB97M-V": null}}]}]}, "states": {"about": "All of these are r²SCAN+rVV10's, unless a key names another method. An atom's number is its place in the cell, and a bonded neighbour is any atom within about 1.3 times the sum of the covalent radii, which at a saddle can be a mere contact. Energies count from the surface before the step, with any arriving gas far away. An imaginary wavenumber is from DFT's curvature along a direction that the optimiser's model gave, so its size is a lower limit. Stiff vibrations are the harmonic ones above 1300 cm⁻¹, of the atoms around the reacting bonds alone. A slab's gap and edges are those of the whole thin slab at its k-points, surface states and underside included, so they aren't the material's own. Where a molecule has no bound empty level, its LUMO is a state of its box. The dipole is the whole cell's, and is positive where its positive end is on top.", "in_order": [{"state": "the surface before the step", "is": "a minimum", "lengths_Å": {"O115–H118": 0.99}, "stiff_vibrations_per_cm": [3172], "bonded_neighbours_Å": {"O95": "Hf108 2.05, Hf97 2.07, Hf101 2.13", "O115": "H118 0.99, Hf108 2.12, Hf92 2.17", "H118": "O115 0.99"}, "bader_charges_e": {"O95": -1.33, "O115": -1.32, "H118": 0.63}, "gap_eV": {"r²SCAN+rVV10": 4.86, "HSE06-D3(BJ)": 5.98}, "band_edges_from_the_vacuum_eV": {"r²SCAN+rVV10": {"highest_filled": -7.01, "lowest_empty": -2.15}, "HSE06-D3(BJ)": {"highest_filled": -7.74, "lowest_empty": -1.76}}, "dipole_e_Å": 0.01}, {"state": "the arriving gas", "is": "a molecule of HfC₁₁H₂₃N₃", "lengths_Å": {"Hf127–N139": 2.04}, "bonded_neighbours_Å": {"Hf127": "N157 2.04, N139 2.04, N148 2.05, C131 2.51, C130 2.53, C132 2.54, C128 2.55, C129 2.56", "N139": "C140 1.44, C138 1.46, Hf127 2.04"}, "bader_charges_e": {"Hf127": 2.35, "N139": -1.25}, "homo_lumo_gap_eV": {"r²SCAN+rVV10": 3.76, "HSE06-D3(BJ)": 4.56}}, {"state": "the adsorbed complex", "is": "a minimum off the path, the lowest that was found with the gas whole, which may lie at another site", "energy_eV": -1.5, "lengths_Å": {"Hf127–N139": 2.23, "N139–Hf108": 2.44, "H159–Hf102": 2.39}, "bonded_neighbours_Å": {"Hf102": "O81 1.98, O104 2.11, O96 2.13, O110 2.13, O114 2.14, O90 2.24", "Hf108": "O95 2.07, O82 2.12, O110 2.17, O87 2.17, O115 2.18, O113 2.21, N139 2.44", "Hf127": "N148 2.03, N157 2.04, N139 2.23, C130 2.51, C131 2.51, C132 2.52, C129 2.52, C128 2.53", "N139": "C140 1.49, C138 1.49, Hf127 2.23, Hf108 2.44", "H159": "C156 1.11"}, "bader_charges_e": {"Hf102": 2.69, "Hf108": 2.73, "Hf127": 2.36, "N139": -1.25, "H159": -0.03, "sum over the atoms from the gas": 0.1}, "gap_eV": {"r²SCAN+rVV10": 3.98, "HSE06-D3(BJ)": 4.9}, "dipole_e_Å": 0.74, "other_bonds_since_the_reactants": "Hf108–N139 formed"}, {"state": "the path's start", "is": "a minimum", "energy_eV": -1.33, "lengths_Å": {"H118–N139": 1.66, "Hf127–O115": 3.0, "O115–H118": 1.02, "Hf127–O95": 2.3, "Hf127–N139": 2.16}, "bonded_neighbours_Å": {"O95": "Hf97 2.12, Hf108 2.18, Hf127 2.30, Hf101 2.33", "O115": "H118 1.02, Hf92 2.03, Hf108 2.19", "H118": "O115 1.02", "Hf127": "O121 2.11, O95 2.30, N139 2.16, N157 2.28, N148 2.32, C131 2.37, C130 2.80", "N139": "C140 1.46, C138 1.47, Hf127 2.16"}, "bader_charges_e": {"O95": -1.38, "O115": -1.32, "H118": 0.59, "Hf127": 2.54, "N139": -1.23, "sum over the atoms from the gas": 0.12}, "gap_eV": {"r²SCAN+rVV10": 3.2, "HSE06-D3(BJ)": 3.98}, "dipole_e_Å": 0.05, "other_bonds_since_the_reactants": "Hf101–N148, Hf108–N157 and O121–Hf127 formed, and Hf127–C128, Hf127–C129 and Hf127–C132 parted"}, {"state": "the saddle", "is": "a saddle", "energy_eV": -1.3, "lengths_Å": {"H118–N139": 1.43, "Hf127–O115": 2.87, "O115–H118": 1.12, "Hf127–O95": 2.28, "Hf127–N139": 2.23}, "angles_deg": {"O115–H118–N139": 168, "Hf127–N139–H118": 78, "H118–O115–Hf127": 54, "N139–Hf127–O115": 58}, "imaginary_wavenumber_per_cm": 331, "bonded_neighbours_Å": {"O95": "Hf97 2.13, Hf108 2.19, Hf127 2.28, Hf101 2.30", "O115": "H118 1.12, Hf92 2.02, Hf108 2.19", "H118": "O115 1.12", "Hf127": "O121 2.10, O95 2.28, N139 2.23, N157 2.26, N148 2.30, C131 2.37, C130 2.80", "N139": "C140 1.47, C138 1.47, Hf127 2.23"}, "bader_charges_e": {"O95": -1.37, "O115": -1.32, "H118": 0.57, "Hf127": 2.56, "N139": -1.22}, "gap_eV": {"r²SCAN+rVV10": 3.28, "HSE06-D3(BJ)": 4.05}, "dipole_e_Å": 0.1, "other_bonds_since_the_reactants": "Hf101–N148, Hf108–N157 and O121–Hf127 formed, and Hf127–C128, Hf127–C129 and Hf127–C132 parted"}, {"state": "the path's end", "is": "a minimum", "energy_eV": -2.39, "lengths_Å": {"H118–N139": 1.02, "Hf127–O115": 2.08, "O115–H118": 2.23, "Hf127–O95": 2.3, "Hf127–N139": 2.43}, "bonded_neighbours_Å": {"O95": "Hf97 2.12, Hf108 2.19, Hf101 2.24, Hf127 2.30", "O115": "Hf92 2.06, Hf127 2.08, Hf108 2.26", "H118": "N139 1.02", "Hf127": "O121 2.07, O115 2.08, O95 2.30, N157 2.28, N139 2.43, N148 2.55, C131 2.38", "N139": "H118 1.02, C140 1.48, C138 1.48, Hf127 2.43"}, "bader_charges_e": {"O95": -1.36, "O115": -1.32, "H118": 0.42, "Hf127": 2.57, "N139": -1.12}, "gap_eV": {"r²SCAN+rVV10": 2.86, "HSE06-D3(BJ)": 3.66}, "dipole_e_Å": -0.04, "other_bonds_since_the_reactants": "Hf101–N148, Hf108–N157 and O121–Hf127 formed, and Hf127–C128, Hf127–C129, Hf127–C132 and Hf127–N148 parted"}, {"state": "the surface after the step", "is": "a minimum", "lengths_Å": {"Hf127–O115": 2.1, "Hf127–O95": 2.29}, "bonded_neighbours_Å": {"O95": "Hf97 2.14, Hf108 2.18, Hf101 2.22, Hf127 2.29", "O115": "Hf92 2.05, Hf127 2.10, Hf108 2.29", "Hf127": "O121 2.08, O115 2.10, O95 2.29, N157 2.34, N148 2.35, C129 2.54, C128 2.54, C132 2.55, C131 2.57, C130 2.57"}, "bader_charges_e": {"O95": -1.36, "O115": -1.32, "Hf127": 2.52}, "gap_eV": {"r²SCAN+rVV10": 3.83, "HSE06-D3(BJ)": 4.87}, "band_edges_from_the_vacuum_eV": {"r²SCAN+rVV10": {"highest_filled": -5.57, "lowest_empty": -1.73}, "HSE06-D3(BJ)": {"highest_filled": -6.17, "lowest_empty": -1.3}}, "dipole_e_Å": 0.43, "other_bonds_since_the_reactants": "Hf101–N148, Hf108–N157 and O121–Hf127 formed"}, {"state": "the leaving gas", "is": "a molecule of C₂H₇N", "lengths_Å": {"H118–N139": 1.01}, "bonded_neighbours_Å": {"H118": "N139 1.01", "N139": "H118 1.01, C138 1.45, C140 1.45"}, "bader_charges_e": {"H118": 0.34, "N139": -1.03}, "homo_lumo_gap_eV": {"r²SCAN+rVV10": 5.15, "HSE06-D3(BJ)": 5.61}}]}, "structures": {"about": "Positions in Å of the reacting groups and the atoms that hold them, with the vacuum along +z. The slab is periodic in its plane, so two bonded atoms may be printed a cell apart. The minima and saddles are r²SCAN+rVV10's.", "the path's start": "Hf92 7.75 5.36 14.43; O95 6.40 8.73 15.49; Hf97 8.30 9.33 14.77; Hf101 5.15 10.66 15.08; Hf108 4.98 7.10 15.22; O115 6.79 6.17 16.03; H118 7.38 6.46 16.81; O121 8.25 9.59 16.92; Hf127 6.60 8.60 17.78; C128 7.36 7.79 21.34; C129 8.31 8.74 20.92; C130 7.68 9.69 20.12; C131 6.28 9.31 20.01; C132 6.13 8.12 20.79; H133 7.56 6.93 21.96; H134 9.36 8.74 21.18; H135 8.12 10.60 19.75; H136 5.49 10.04 19.90; H137 5.19 7.61 20.96; C138 7.94 5.90 19.04; N139 8.09 7.08 18.18; C140 9.54 7.26 18.07; H141 8.19 4.99 18.47; H142 8.62 5.96 19.89; H143 6.94 5.80 19.45; H144 9.82 7.92 17.25; H145 9.95 7.66 19.00; H146 10.03 6.29 17.89; C147 4.20 10.89 17.98; N148 5.53 10.63 17.40; C149 6.38 11.73 17.92; H150 3.40 10.56 17.33; H151 4.04 10.41 18.96; H152 4.09 11.97 18.15; H153 6.40 11.73 19.01; H154 7.39 11.65 17.54; H155 5.98 12.69 17.60; C156 3.56 7.74 18.08; N157 4.83 7.19 17.54; C158 4.92 5.85 18.16; H159 3.60 7.82 19.17; H160 3.34 8.71 17.65; H161 2.72 7.07 17.83; H162 5.75 5.28 17.78; H163 4.01 5.28 17.92; H164 4.97 5.92 19.25", "the saddle": "Hf92 7.73 5.38 14.46; O95 6.39 8.75 15.46; Hf97 8.31 9.33 14.76; Hf101 5.15 10.65 15.08; Hf108 4.98 7.09 15.21; O115 6.82 6.24 16.04; H118 7.47 6.47 16.92; O121 8.26 9.51 16.92; Hf127 6.57 8.55 17.72; C128 7.34 7.68 21.30; C129 8.30 8.62 20.88; C130 7.68 9.57 20.08; C131 6.28 9.22 19.98; C132 6.11 8.03 20.76; H133 7.53 6.82 21.92; H134 9.35 8.60 21.14; H135 8.13 10.48 19.71; H136 5.50 9.96 19.88; H137 5.17 7.53 20.94; C138 7.94 5.77 19.01; N139 8.07 6.94 18.13; C140 9.51 7.15 18.03; H141 8.21 4.85 18.47; H142 8.62 5.86 19.86; H143 6.95 5.66 19.42; H144 9.79 7.79 17.19; H145 9.90 7.63 18.94; H146 10.04 6.20 17.91; C147 4.22 10.86 17.99; N148 5.55 10.59 17.41; C149 6.41 11.67 17.92; H150 3.41 10.54 17.34; H151 4.06 10.39 18.97; H152 4.13 11.94 18.15; H153 6.44 11.67 19.02; H154 7.43 11.58 17.54; H155 6.03 12.64 17.60; C156 3.53 7.72 18.07; N157 4.79 7.17 17.53; C158 4.90 5.83 18.13; H159 3.57 7.80 19.16; H160 3.30 8.68 17.64; H161 2.69 7.04 17.83; H162 5.74 5.27 17.73; H163 4.00 5.25 17.92; H164 4.98 5.90 19.22", "the path's end": "Hf92 7.68 5.42 14.54; O95 6.36 8.72 15.26; Hf97 8.31 9.33 14.69; Hf101 5.17 10.61 15.09; Hf108 4.90 7.10 15.16; O115 6.83 6.44 16.12; H118 8.82 6.29 17.11; O121 8.32 9.27 16.84; Hf127 6.76 8.05 17.43; C128 7.21 7.34 21.62; C129 8.21 8.27 21.21; C130 7.74 8.97 20.11; C131 6.44 8.44 19.75; C132 6.13 7.45 20.76; H133 7.28 6.66 22.46; H134 9.17 8.41 21.69; H135 8.25 9.79 19.63; H136 5.65 9.11 19.42; H137 5.19 6.92 20.85; C138 8.34 5.54 18.89; N139 8.68 6.70 18.03; C140 10.01 7.20 18.43; H141 9.17 4.82 18.89; H142 8.15 5.87 19.90; H143 7.46 5.05 18.49; H144 10.40 7.93 17.71; H145 9.95 7.68 19.41; H146 10.73 6.38 18.48; C147 4.40 10.65 18.03; N148 5.66 10.35 17.34; C149 6.61 11.33 17.92; H150 3.53 10.31 17.48; H151 4.34 10.23 19.05; H152 4.32 11.74 18.17; H153 6.68 11.20 19.00; H154 7.60 11.25 17.49; H155 6.25 12.35 17.73; C156 3.50 7.60 18.07; N157 4.70 7.06 17.41; C158 4.93 5.72 18.02; H159 3.68 7.77 19.14; H160 3.19 8.52 17.61; H161 2.67 6.89 17.99; H162 5.61 5.12 17.41; H163 3.98 5.18 18.10; H164 5.33 5.81 19.04"}, "notes_on_the_results": {"doubts": ["What leaves is still bonded at the path's end (Hf127–N139), yet its leaving costs little or nothing. The surface's rearrangement afterwards probably hides that cost, so the desorption energy and the largest rise may be far too low.", "By the path's end, Hf101–N148 and O121–Hf127 formed, and Hf127–N148 parted too. The equation doesn't show that, and the energies include it.", "Another proposed path, which might be lower, came to nothing in DFT. The path has a hump, at which no saddle was found.", "One of the potential's lowest adsorbed complexes reacted as DFT relaxed it, by this step or another, so there may be a way with no barrier, or a deeper well before the saddle.", "The path starts where Hf127–C128 and Hf127–C129 parted already. No path up to there was converged, so a higher saddle may come first.", "In the adsorbed complex, from which the barrier counts, the gas is bonded to Hf108 and not to the reacting site. By the saddle that hold has given way to Hf101–N148 and Hf108–N157, and the value includes that change."]}, "run_times": ["search for the step's paths with the learned potential PET-MAD and D3(BJ) (164 atoms): 7,056 s on 16 vCPUs (AMD EPYC).", "first guesses at the step's saddles with the learned potential PET-MAD and D3(BJ) (164 atoms): 849 s on 16 vCPUs (AMD EPYC).", "searches for saddles and their ends with a learned potential, and not DFT, 3 runs (164 atoms): 32 to 439 s each on one shared H100.", "turning groups about their bonds, with no energies: 3 s on 4 vCPUs (Intel Xeon).", "relaxations with a learned potential, and not DFT, 2 runs (154 to 164 atoms): 47 to 60 s each on one shared H100.", "checks of the proposed structures with the learned potential PET-MAD and D3(BJ), 2 runs (164 atoms): 59 to 452 s each on 8 vCPUs (Intel Xeon).", "r²SCAN+rVV10 relaxation in our DFT code, with the learned potential PET-MAD choosing the steps, 11 runs (126 to 164 atoms): 46 to 370 s each on 16 vCPUs (AMD EPYC, AMD EPYC 9755).", "r²SCAN+rVV10 single point in our DFT code, with a search for lower electronic states, 14 runs (126 to 164 atoms): 105 to 416 s each on 16 vCPUs (AMD EPYC, AMD EPYC 9755, Intel Xeon).", "r²SCAN+rVV10 relaxation of a molecule in our DFT code, with the learned potential PET-MAD choosing the steps (38 atoms): 103 s on 16 vCPUs (AMD EPYC).", "r²SCAN+rVV10 single point of a molecule in our DFT code, with a search for lower electronic states (38 atoms): 48 s on 16 vCPUs (AMD EPYC).", "r²SCAN+rVV10 search for saddles and their ends in our DFT code, with the learned potential PET-MAD choosing the steps, 3 runs (164 atoms): 2,493 to 5,470 s each on 16 vCPUs (AMD EPYC, Intel Xeon).", "search for the lowest product with the learned potential PET-MAD and D3(BJ) (164 atoms): 758 s on 16 vCPUs (AMD EPYC).", "relaxations with the learned potential PET-MAD and D3(BJ) (154 atoms): 203 s on 16 vCPUs (AMD EPYC).", "r²SCAN+rVV10 relaxation of a molecule in our DFT code, with the learned potential PET-MAD choosing the steps, 2 runs (10 atoms): 17 to 38 s each on 8 vCPUs (AMD EPYC).", "r²SCAN+rVV10 single point of a molecule in our DFT code, with a search for lower electronic states, 2 runs (10 atoms): 19 to 30 s each on 8 vCPUs (AMD EPYC).", "rev-vdW-DF2 single point in our DFT code, with a search for lower electronic states, 2 runs (126 to 154 atoms): 72 to 98 s each on 16 vCPUs (AMD EPYC).", "RPBE single point in our DFT code, with a search for lower electronic states, 2 runs (126 to 154 atoms): 60 to 83 s each on 16 vCPUs (AMD EPYC).", "HSE06-D3(BJ) single point in our DFT code, with a search for lower electronic states, 2 runs (126 to 154 atoms): 18 to 27 s each on one H200.", "ωB97M-V single point in our DFT code, with a search for lower electronic states, 2 runs (126 to 154 atoms): 56 to 66 s each on one H200.", "rev-vdW-DF2 single point of a molecule in our DFT code, with a search for lower electronic states (38 atoms): 42 s on 16 vCPUs (AMD EPYC).", "RPBE single point of a molecule in our DFT code, with a search for lower electronic states (38 atoms): 29 s on 16 vCPUs (AMD EPYC).", "HSE06-D3(BJ) single point of a molecule in our DFT code, with a search for lower electronic states (38 atoms): 12 s on one H200.", "ωB97M-V single point of a molecule in our DFT code, with a search for lower electronic states (38 atoms): 45 s on one H200.", "rev-vdW-DF2 single point of a molecule in our DFT code, with a search for lower electronic states (10 atoms): 17 s on 8 vCPUs (AMD EPYC).", "RPBE single point of a molecule in our DFT code, with a search for lower electronic states (10 atoms): 12 s on 8 vCPUs (AMD EPYC).", "HSE06-D3(BJ) single point of a molecule in our DFT code, with a search for lower electronic states (10 atoms): 20 s on 8 vCPUs (AMD EPYC).", "ωB97M-V single point of a molecule in our DFT code, with a search for lower electronic states (10 atoms): 58 s on 8 vCPUs (AMD EPYC).", "rev-vdW-DF2 single points on 5 structures in our DFT code, with a search for lower electronic states (164 atoms): 573 s on 16 vCPUs (Intel Xeon 6975P-C).", "RPBE single points on 5 structures in our DFT code, with a search for lower electronic states (164 atoms): 658 s on 16 vCPUs (AMD EPYC 9755).", "HSE06-D3(BJ) single points on 5 structures in our DFT code, with a search for lower electronic states (164 atoms): 7,185 s on 16 vCPUs (AMD EPYC 9755).", "ωB97M-V single points on 5 structures in our DFT code, with a search for lower electronic states (164 atoms): 23,767 s on 16 vCPUs (AMD EPYC 9755).", "r²SCAN+rVV10 force constants by finite differences in our DFT code, 7 runs (38 to 164 atoms): 537 to 3,535 s each on 16 vCPUs (AMD EPYC, AMD EPYC 9755).", "r²SCAN+rVV10 force constants by finite differences in our DFT code (10 atoms): 155 s on 8 vCPUs (AMD EPYC).", "search for paths from the adsorbed complex with the learned potential PET-MAD and D3(BJ) (164 atoms): 7,414 s on 8 vCPUs (AMD EPYC 9755)."]}